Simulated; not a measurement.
{"formula": "Ca3AcTi4O12", "space_group": "Pm", "property": "magnetic ground state among collinear orders", "method": {"name": "r²SCAN+U (U = 1.4 eV on Ti)", "program": "dft", "known_error": "On oxides and halides with a U in our tests, it told rightly whether a magnet has a net moment or is an antiferromagnet in 158 of 184, missed measured ordered moments by 0.3 μB on average, and gave an order to 10 of 11 that really have none."}, "notes": ["The moments are spins alone, and a site's is that within a sphere whose radius is about 0.4 of its atom's shortest bond.", "A label such as Ti1 counts that element's sites, in the structure's order.", "The values with spin–orbit coupling rest on a further run, with no atom moved and the spins started along c. All the others leave it out.", "The polarisation is averaged over about 0.1 eV."], "caution": "Some of these results are doubtful; see the notes after them.", "values": {"magnetic_order": "ferromagnetic", "kind_of_order_is_decided_in_this_method": false, "net_moment_μB_per_formula_unit": 1.0, "magnetisation_T": 0.05, "site_moments_μB": {"Ti1": 0.19, "Ti2": 0.2}, "spin_polarisation_at_fermi_level_percent": 97, "whole_band_gap_of_the_insulating_spin_eV": 3.47, "with_spin_orbit": {"sizes_of_spin_moments_μB": {"Ti": 0.19}, "net_spin_moment_μB_per_formula_unit": 1.0}, "without_it_on_the_same_k_points": {"sizes_of_spin_moments_μB": {"Ti": 0.19}, "net_spin_moment_μB_per_formula_unit": 1.0}, "list_of_orders": [{"order": "parallel spins", "energy_meV_per_magnetic_atom": 0}, {"order": "spins opposed in none of the Ti1–Ti2 pairs at 3.88 Å, all of the Ti2–Ti2 pairs at 4.00 Å, all of the Ti1–Ti1 pairs at 4.01 Å and none of the Ti2–Ti2 pairs at 5.46 Å", "energy_meV_per_magnetic_atom": 4.5}, {"order": "spins opposed in none of the Ti2–Ti2 pairs at 4.00 Å and all at 5.46 Å (0.2 μB on only half of the Ti)", "energy_meV_per_magnetic_atom": 7.0}]}, "structure": {"cell": {"a": 5.464, "b": 7.781, "c": 5.497, "beta": 90.12}, "sites": [["Ca", "1a", 0, 0, 0], ["Ca", "1a", 0.4892, 0, 0.5081], ["Ca", "1b", 0.4984, 0.5, 0.5718], ["Ac", "1b", 0.9903, 0.5, 0.0591], ["Ti", "2c", 0.4951, 0.2422, 0.0397], ["Ti", "2c", 0.9931, 0.243, 0.538], ["O", "1a", 0.5662, 0, 0.0727], ["O", "1a", 0.9237, 0, 0.5413], ["O", "1b", 0.063, 0.5, 0.5456], ["O", "1b", 0.449, 0.5, 0.0117], ["O", "2c", 0.2049, 0.2165, 0.251], ["O", "2c", 0.2772, 0.2084, 0.7576], ["O", "2c", 0.7052, 0.2907, 0.3282], ["O", "2c", 0.7777, 0.2677, 0.8234]], "relaxed_in": "r²SCAN+U (U = 1.4 eV on Ti)", "starting_structure": "a guess, made by putting other elements into another crystal's structure, and relaxing or resizing it with learned potentials"}, "ground_state": {"method": "r²SCAN+U", "program": "dft", "energy_above_hull_meV_per_atom": 5}, "notes_on_the_results": {"notes": ["By their coarse meshes of k-points, the list's energies can be several meV off.", "The magnetic order is undecided, since the lowest states are too close to rank with confidence. One of them has opposed spins and no net moment, and the values are for another. The pairs that O bridges at over 140° are Ti–O–Ti at 3.77 to 4.01 Å (152 to 163°).", "This is the lowest state found from 32 collinear starts. The list's distances and energies, per Ti, are from rougher runs with fewer k-points, on the structure relaxed from parallel spins. With the full k-points, and relaxed only where that promised a gain, the best other state lies 4.0 meV per Ti higher. The list leaves out further states, from +9.5 up.", "The electrons with a U may settle in several states, and this is the lowest that a search found in this cell.", "The ground state's Fermi level lies about 0.7 eV above a gap of about 2.7 eV, with 1 electron between them for every 20 atoms. It is a half-metal, with its gap in the minority spin.", "The crystal comes out as a metal with its U, which suits insulators: a U favours moments, and an order of charges or orbitals that would open a gap can be missed."]}}